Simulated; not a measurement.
{"material": "amorphous Hf₆₂Si₃₈ oxynitride with 27% N", "nominal_atomic_percent": {"Hf": 22.45, "N": 17.22, "O": 46.57, "Si": 13.76}, "how_its_cells_were_made": "The learned potential PET-MAD-S 1.6 cooled 6 melts of about 101 atoms (starting temperature 4200 to 4500 K) at 92 to 98 K/ps, with its pressure corrected to DFT's, to 45% of their starting temperature, and then to 300 K in a few ps. VASP, in r²SCAN+rVV10 without spin, then relaxed each glass's atoms and volume at 0 K. Springs kept the hot anions from pairing. So fast a quench leaves more disorder than a real glass has, and the composition may really crystallise or unmix.", "cell": "Number 3 of 6. One cell's values scatter about the glass's.", "atoms_in_the_cell": {"Hf": 23, "N": 18, "O": 47, "Si": 14}, "structure": {"method": "A learned potential's quench, last relaxed in r²SCAN+rVV10 by our DFT code.", "cubic_cell_side_angstrom": 10.706, "positions_angstrom": {"Hf": [[9.21, 2.05, 10.54], [10.34, 9.44, 3.09], [7.56, 0.84, 5.31], [3.73, 2.28, 4.38], [3.07, 5.96, 7.18], [1.36, 6.31, 9.9], [5.31, 8.07, 6.37], [0.7, 1.05, 5.33], [2.62, 10.35, 7.16], [7.42, 4.89, 0.66], [6.0, 0.27, 8.63], [9.71, 7.18, 7.99], [9.68, 2.79, 2.99], [4.19, 4.25, 1.47], [1.98, 7.99, 4.7], [0.36, 4.82, 6.34], [9.45, 10.32, 7.89], [0.96, 9.96, 10.15], [3.82, 2.81, 7.61], [10.29, 6.19, 3.28], [2.72, 7.74, 1.68], [6.46, 1.89, 2.37], [1.8, 1.17, 2.16]], "N": [[0.1, 2.21, 1.2], [5.65, 1.16, 4.23], [3.47, 6.87, 9.23], [4.56, 6.27, 5.74], [4.33, 2.06, 2.06], [4.23, 8.73, 0.46], [0.78, 0.48, 7.86], [9.07, 5.61, 6.82], [8.87, 5.97, 1.73], [6.87, 9.54, 10.46], [0.92, 6.13, 7.9], [9.08, 8.82, 1.38], [0.85, 7.7, 2.81], [2.81, 1.35, 5.99], [9.62, 10.69, 10.11], [5.31, 8.9, 8.52], [0.98, 9.74, 4.9], [4.29, 4.71, 8.21]], "O": [[8.12, 8.45, 8.54], [0.89, 10.16, 1.61], [6.21, 3.89, 1.92], [5.38, 5.39, 0.09], [4.33, 4.41, 3.64], [9.92, 6.86, 10.07], [7.92, 2.21, 3.8], [10.24, 2.68, 9.02], [8.48, 3.24, 1.4], [4.8, 3.39, 5.8], [0.31, 2.79, 6.58], [2.11, 2.74, 8.63], [2.7, 9.52, 9.06], [5.02, 9.43, 4.99], [0.65, 4.65, 10.61], [7.9, 0.76, 1.22], [7.11, 7.75, 5.73], [6.17, 6.61, 8.64], [7.84, 3.19, 6.74], [5.69, 10.1, 2.33], [7.44, 7.03, 10.64], [6.81, 4.87, 5.0], [5.85, 2.39, 8.21], [0.91, 6.22, 5.0], [9.44, 4.27, 4.67], [10.32, 0.89, 3.49], [7.76, 3.76, 9.6], [4.23, 3.04, 10.37], [3.02, 8.34, 6.54], [1.42, 8.11, 0.1], [9.24, 7.7, 4.09], [4.14, 0.68, 8.06], [2.58, 0.83, 0.25], [8.2, 9.89, 4.39], [2.38, 4.32, 6.38], [9.44, 8.7, 6.48], [0.29, 4.4, 2.57], [3.48, 8.0, 3.44], [0.08, 8.89, 8.59], [6.97, 10.55, 6.94], [2.35, 3.3, 1.52], [3.29, 0.13, 3.41], [1.64, 2.3, 3.87], [7.95, 1.35, 8.78], [5.2, 0.61, 0.02], [2.85, 5.88, 1.13], [9.41, 0.79, 6.17]], "Si": [[4.83, 10.42, 3.75], [8.4, 10.06, 0.45], [8.94, 7.28, 0.67], [8.42, 8.49, 5.23], [0.87, 3.74, 1.17], [8.2, 4.58, 5.81], [5.15, 4.84, 5.04], [3.91, 8.51, 9.49], [0.73, 2.19, 8.08], [5.47, 9.8, 0.74], [3.97, 1.67, 0.42], [6.78, 8.04, 9.36], [4.87, 5.8, 9.29], [7.38, 2.85, 8.29]]}}, "density": {"method": "The volume that VASP's r²SCAN+rVV10 gave after the learned potential's quench.", "known_error": "It was 4% from the measured density (root mean square) in 45 oxide glasses and dense films.", "g_per_cm3": 7.45}, "thermal_conductivity": {"method": "Calculated by the harmonic theory of Allen and Feldman, in r²SCAN+rVV10 without spin, by our plane-wave PAW DFT code. That relaxed the cell's atoms again at its volume, to 0.003 eV/Å, and found its force constants by perturbation theory, at 500 eV and Γ. They were interpolated to 4×4×4 wavevectors, with the long-ranged forces of the Born charges. A mode's diffusivity sums its couplings to the others by the heat flux, and we gave that sum's delta function a Gaussian's standard deviation of 1.3 meV, which is four spacings of the lower half of the modes. The modes have Bose–Einstein statistics, and the structure is frozen at every temperature. Anharmonicity, the long free paths of sound waves, any electrons' heat and a film's interfaces are left out.", "known_error": "It usually reads low, and it failed its check on films. For about 55 bulk oxide glasses at room temperature, it gave a median 0.8 of the measured value, and 0.65 to 1.1 for eight in ten. About a quarter of those were measured as diffusivities, which we multiplied by our own heat capacities. For 19 oxide and nitride films the median was 0.8 too, but that range was 0.5 to 1.6, and it predicted the changes between one laboratory's films no better than assuming none. In–Zn and In–Ga–Zn oxides read 0.45 to 0.75, and no oxide of Hf or Zr could be checked. Other temperatures are nearly unchecked, and the cold values can be much lower still, as Si₃N₄'s was at 100 K.", "at_300_k_w_per_m_k": 0.689, "along_x_y_and_z_at_300_k_w_per_m_k": [0.699, 0.671, 0.696], "by_temperature_w_per_m_k": {"100 K": 0.329, "150 K": 0.456, "200 K": 0.556, "250 K": 0.632, "300 K": 0.689, "400 K": 0.765, "500 K": 0.811, "600 K": 0.839}}, "dielectric_response": {"method": "Perturbation theory in r²SCAN+rVV10 by our DFT code, on a shifted 2×2×2 mesh, with the ions' part from the harmonic modes at Γ. One soft mode can dominate that part in a cell.", "known_error": "These weren't themselves checked against measurements. In 356 oxide cells both constants were a median 2% above those of a method in VASP, whose static constant erred by about 25% against measured oxides. That one was 1.6 to 1.8 times too high for five of nine films with much La or Zr, and only 0.4 to 0.6 of the four highest measured constants, those of Nb₂O₅, SrTa₂O₆, LaLuO₃ and a bismuth borate.", "electronic_dielectric_constant": 4.42, "static_dielectric_constant": 17.4, "mean_born_charges_e": {"Hf": 4.8, "N": -2.8, "O": -2.32, "Si": 3.51}}, "run_times": ["r²SCAN+rVV10 relaxation, perturbation theory with a field and Allen–Feldman sums in our DFT code (102 atoms): 869 s on 16 vCPUs (AMD EPYC)."]}